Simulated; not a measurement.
{"formula": "RhCuGa6", "space_group": "Cmmm", "property": "orbital make-up of the electronic states", "method": {"name": "r²SCAN, with Löwdin's projections of the states", "program": "our DFT code", "known_error": "In our tests on 61 crystals, our DFT code and VASP agreed within 0.05 eV on a centre and 1 point on a share nine times in ten, but another choice of orbitals often changes a share by 10 to 60% of itself, and typically moves a centre by 0.1 eV, or by 0.3 for an early metal's d and 0.7 for a metal's p."}, "notes": ["Our DFT code projects the states on free atoms' orbitals, made orthogonal by Löwdin's method, and our own script averages over energy, so counts and shares are approximate.", "A shell's centre is the mean energy of the middle 80% of its filled states, over all its element's atoms, and its marks are the means around their 10% and 90% points. Its count includes its share of the bonds, so a formally empty shell has one too.", "Energies are from the Fermi level, and states are counted down to −12 eV, or −17 for Ga 4s and Ga 4p. A shell may have gaps between its marks, so its centre is a mean and needn't be a level. Weight in a distant band can pull a mark far out, and the centre too.", "Densities of states are of both spins, and are converged to about 5%, except beside narrow peaks and in dips. Those at the Fermi level are averaged over about 0.1 eV, so beside a steep edge they take in its tail.", "The rest of the states lies in shells that aren't named, such as most elements' outer s, or in no orbital, as between the atoms. Most metals' empty p shells aren't projected on, so their neighbours' counts and shares take in part of that weight."], "structure": {"cell": {"a": 4.175, "b": 11.921, "c": 5.451}, "sites": [["Rh", "2a", 0, 0, 0], ["Cu", "2d", 0, 0, 0.5], ["Ga", "4l", 0, 0.5, 0.2518], ["Ga", "8n", 0, 0.1856, 0.249]], "relaxed_in": "r²SCAN", "starting_structure": "a calculated one from the Alexandria database"}, "values": {"filled_shells": {"Rh 4d": {"electrons_per_atom": 8.4, "centre_eV": -3.13, "lower_mark_eV": -5.5, "upper_mark_eV": -1.2}, "Cu 3d": {"electrons_per_atom": 9.6, "centre_eV": -3.95, "lower_mark_eV": -5.2, "upper_mark_eV": -2.8}, "Ga 4s": {"electrons_per_atom": 1.1, "centre_eV": -6.46, "lower_mark_eV": -9.7, "upper_mark_eV": -1.9}, "Ga 4p": {"electrons_per_atom": 2.0, "centre_eV": -3.76, "lower_mark_eV": -8.5, "upper_mark_eV": -0.6}}, "states_at_the_fermi_level_per_eV_per_atom": 0.39, "mean_states_per_eV_per_atom_in_ranges_from_the_fermi_level": {"−1.5 to 0 eV": 0.41, "−0.3 to 0 eV": 0.43, "0 to 0.3 eV": 0.36, "0 to 1.5 eV": 0.32}, "shares_at_the_fermi_level_percent": {"Ga 4p": 63, "Rh 4d": 16, "Ga 4s": 12, "Cu 3d": 5, "the rest": 4}, "states_at_the_fermi_level_per_eV_per_atom_of_its_element": {"Rh 4d": 0.49, "Cu 3d": 0.15, "Ga 4s": 0.063, "Ga 4p": 0.33}}, "ground_state": {"method": "r²SCAN", "program": "our DFT code", "energy_above_hull_meV_per_atom": 67, "magnetic_order": "none"}, "notes_on_the_results": {"notes": ["Within 1.5 eV of the Fermi level the density of states, per eV and atom and averaged over about 0.1 eV, is highest (0.48) at −1.35 eV. Within 1.5 eV of the Fermi level it is lowest (0.26) at +1.05 eV.", "The remaining notes are on the crystal's structure and ground state.", "The crystal's relaxation began in space group C2/m with 8 atoms in the primitive cell, and ended within 0.03 Å of the higher symmetry of space group Cmmm."]}, "run_times": {"this_property": ["Our DFT code, r²SCAN single point with density of states (8 atoms, 567 k-points, 3,468-point k-mesh for the density of states): 53 s on 16 vCPUs (AMD EPYC)."]}}